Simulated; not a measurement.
{"formula": "Ba6P3S", "space_group": "P2_1/c", "property": "band gap", "method": {"name": "HSE06, without phonons or spin–orbit coupling", "program": "dft", "known_error": "In our tests HSE06 left no gap in two magnets that are measured to have one of about 1 eV or more."}, "notes": ["The calculation keeps the crystal's symmetry, so it could miss a gap that needs orbitals or charges to order, or atoms to pair.", "The remaining notes are on the crystal's structure and ground state.", "r²SCAN+rVV10 can give a metal moments that are too large, or that the real one lacks, and can choose the wrong order."], "caution": "The crystal's structure or ground state is in some doubt; see the notes after the results.", "structure": {"cell": {"a": 7.668, "b": 8.525, "c": 13.674, "beta": 122.91}, "sites": [["Ba", "4e", 0.0908, 0.0632, 0.2499], ["Ba", "4e", 0.264, 0.6895, 0.0828], ["Ba", "4e", 0.4011, 0.1852, 0.0803], ["P", "2a", 0, 0, 0], ["P", "4e", 0.3022, 0.0994, 0.7521], ["S", "2d", 0.5, 0, 0.5]], "relaxed_in": "r²SCAN+rVV10", "starting_structure": "a calculated one from the Alexandria database"}, "values": {"band_gap_eV": 0.0}, "ground_state": {"method": "r²SCAN+rVV10", "program": "dft", "energy_above_hull_meV_per_atom": 108, "band_gap_eV": 0.0, "magnetic_order": "ferromagnetic", "kind_of_order_is_decided_in_this_method": false}, "notes_on_the_results": {"notes": ["It isn't counted as a half-metal in HSE06: the minority spin has a gap of 1.45 eV, but the Fermi level lies at or beyond its upper edge.", "The remaining notes are on the crystal's structure and ground state.", "The magnetic order is undecided, since a rougher run with opposed spins, which are slight within the atomic spheres, ended near or below parallel spins and wasn't followed up."]}, "run_times": {"this_property": ["HSE06 single point with band energies (20 atoms, 18 k-points, bands at 13 k-points, spin-polarised): 3.3 min on 32 vCPUs (Intel Xeon)."]}}